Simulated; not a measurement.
{"formula": "Ni5GaAl2", "space_group": "I4/mmm", "property": "Bader charges", "method": {"name": "r²SCAN, with Bader's analysis of the density", "program": "our DFT code", "known_error": "In our tests on over 100 crystals, our DFT code's and VASP's mean charges of an element differed by 0.01 e in the median, and by about 0.3 e at most, in perchlorates, where our DFT code's match a calculation with all the electrons."}, "notes": ["Sites are numbered by element in the order of the structure's list, and are given only where an element's atoms differ by 0.05 e or more.", "A Bader charge is not an oxidation state: in a salt it's usually smaller, and in an alloy it also counts how the atoms share the space.", "Our own script averages the atoms' charges, and gives any maximum of the density on a bond between two like atoms of a non-metal or metalloid to those atoms.", "Electrons between the atoms, as in an electride, count as an atom's unless the density has a maximum there."], "structure": {"cell": {"a": 4.036, "c": 11.193}, "sites": [["Ni", "2a", 0, 0, 0], ["Ni", "8g", 0, 0.5, 0.1249], ["Ga", "2b", 0, 0, 0.5], ["Al", "4e", 0, 0, 0.2442]], "relaxed_in": "r²SCAN", "starting_structure": "a calculated one from the Alexandria database"}, "values": {"mean_charges_e": {"Ni": -0.84, "Ga": 0.32, "Al": 1.94}, "charges_of_unlike_sites_e": {"Ni1": -0.14, "Ni2": -1.02}, "mean_basin_volumes_Å3": {"Ni": 13.7, "Ga": 11.7, "Al": 5.4}}, "ground_state": {"method": "r²SCAN", "program": "our DFT code", "energy_above_hull_meV_per_atom": 53, "magnetic_order": "none"}, "notes_on_the_results": {"notes": ["The remaining notes are on the crystal's structure and ground state.", "The crystal lies 53 meV per atom above another structure of this formula, one from OQMD in space group Cmmm."]}, "run_times": {"this_property": ["Our DFT code, r²SCAN single point with Bader charges (8 atoms, 972 k-points): 45 s on 4 vCPUs (Intel Xeon)."]}}